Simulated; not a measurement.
{"series": "Responses to fields and strains: ZrO2 with 4 La on cation sites, 2 X on cation sites and 2 anion vacancies, in a cell of 32 formula units, stress-free", "what_changes": "the element X", "about": "These values are gathered from the members' own records, and the series may have further members that aren't given here. A pair of members is compared in the methods that have both. The methods disagree on it if two put it in opposite orders, each by more than any stated margin, and it's otherwise too close to tell if one is within that margin. Signs are counted likewise. A percentage is null where the mean size is within the margin. Agreement between methods doesn't show that they're right.", "quantities": [{"quantity": "the polar phase's mean static permittivity", "methods_and_checks": ["DFT, for one domain at 0 K, from structures that the learned potential PET-MAD proposed. Each functional has its own relaxations. Against measurements, the static permittivity of stress-free cells in r²SCAN+rVV10 had errors of −31 to +145% (8 values) in HfO2 and its alloys and −11 to +27% (6 values) in ZrO2 and its alloys."], "members": [{"member": "Si", "note": "In every method the polar cell lies 26 to 28% of the way from the pure phase to the tetragonal phase, so its piezoelectric constants can be far from an undistorted one's. The polar phase's ions don't respond linearly to fields of ±1 MV/cm in r²SCAN+rVV10, so its linear values may hold only for much smaller ones.", "r²SCAN+rVV10": 28.0, "PBEsol": 34.8, "LDA": 35.6}, {"member": "Ge", "note": "In every method the polar cell lies 27 to 30% of the way from the pure phase to the tetragonal phase, so its piezoelectric constants can be far from an undistorted one's. Of two searches for the stress-free polar phase, before any neutral vacancy was added, the less distorted cell was kept, which lay 27% of the way to another phase or variant. The other, at 43%, was 5 meV per formula unit lower in r²SCAN+rVV10.", "r²SCAN+rVV10": 26.8, "r²SCAN": 27.2, "PBEsol": 28.3, "HSE06": 26.4}, {"member": "Ce", "note": "In every method the polar cell lies 39 to 43% of the way from the pure phase to the tetragonal phase, so its piezoelectric constants can be far from an undistorted one's.", "r²SCAN+rVV10": 29.4, "r²SCAN": 30.6, "PBEsol": 31.6, "LDA": 30.7, "HSE06": 29.9}, {"member": "Ti", "note": "In every method the polar cell lies 41 to 42% of the way from the pure phase to the tetragonal phase, so its piezoelectric constants can be far from an undistorted one's. The polar phase's ions don't respond linearly to fields of ±1 MV/cm in r²SCAN+rVV10, so its linear values may hold only for much smaller ones.", "r²SCAN+rVV10": 37.5, "r²SCAN": 38.7, "HSE06": 37.7}], "agreement": {"margin": 0.4, "all methods": {"on_each_member's_sign": {"agree": 4, "disagree": 0}, "on_each_pair's_order": {"agree": 4, "disagree": 1}}, "PBEsol against r²SCAN+rVV10": {"on_each_member's_sign": {"agree": 3, "disagree": 0}, "on_each_pair's_order": {"agree": 2, "disagree": 1}, "mean_difference": 3.5, "mean_absolute_difference_as_percent_of_the_mean_size": 12.5, "mean_absolute_difference_in_changes_between_members_as_percent_of_their_mean_size": 203.8}, "r²SCAN against r²SCAN+rVV10": {"on_each_member's_sign": {"agree": 3, "disagree": 0}, "on_each_pair's_order": {"agree": 3, "disagree": 0}, "mean_difference": 0.933, "mean_absolute_difference_as_percent_of_the_mean_size": 3.0, "mean_absolute_difference_in_changes_between_members_as_percent_of_their_mean_size": 7.5}, "HSE06 against r²SCAN+rVV10": {"on_each_member's_sign": {"agree": 3, "disagree": 0}, "on_each_pair's_order": {"agree": 3, "disagree": 0}, "mean_difference": 0.1, "mean_absolute_difference_as_percent_of_the_mean_size": 1.2, "mean_absolute_difference_in_changes_between_members_as_percent_of_their_mean_size": 8.4}, "LDA against r²SCAN+rVV10": {"on_each_member's_sign": {"agree": 2, "disagree": 0}, "on_each_pair's_order": {"agree": 0, "disagree": 1}, "mean_difference": 4.45, "mean_absolute_difference_as_percent_of_the_mean_size": 15.5, "mean_absolute_difference_in_changes_between_members_as_percent_of_their_mean_size": 450.0}}}, {"quantity": "the polar phase's e33, in C/m²", "methods_and_checks": ["DFT, for one domain at 0 K, from structures that the learned potential PET-MAD proposed. Each functional has its own relaxations. Signs are for an axis along the polarisation, as counted from the fluorite structure. This quantity wasn't checked against measurements in HfO2 or ZrO2."], "members": [{"member": "Si", "note": "In every method the polar cell lies 26 to 28% of the way from the pure phase to the tetragonal phase, so its piezoelectric constants can be far from an undistorted one's. The polar phase's ions don't respond linearly to fields of ±1 MV/cm in r²SCAN+rVV10, so its linear values may hold only for much smaller ones.", "PBEsol": -2.46, "LDA": -2.47}, {"member": "Ge", "note": "In every method the polar cell lies 27 to 30% of the way from the pure phase to the tetragonal phase, so its piezoelectric constants can be far from an undistorted one's. Of two searches for the stress-free polar phase, before any neutral vacancy was added, the less distorted cell was kept, which lay 27% of the way to another phase or variant. The other, at 43%, was 5 meV per formula unit lower in r²SCAN+rVV10.", "r²SCAN": -0.61, "PBEsol": -0.79, "HSE06": -0.66}, {"member": "Ce", "note": "In every method the polar cell lies 39 to 43% of the way from the pure phase to the tetragonal phase, so its piezoelectric constants can be far from an undistorted one's.", "r²SCAN": -0.64, "PBEsol": -0.61, "LDA": -0.66, "HSE06": -0.77}, {"member": "Ti", "note": "In every method the polar cell lies 41 to 42% of the way from the pure phase to the tetragonal phase, so its piezoelectric constants can be far from an undistorted one's. The polar phase's ions don't respond linearly to fields of ±1 MV/cm in r²SCAN+rVV10, so its linear values may hold only for much smaller ones.", "r²SCAN": 0.0, "HSE06": 0.19}]}, {"quantity": "the polar phase's d33 with its plane clamped, in pm/V", "methods_and_checks": ["DFT, for one domain at 0 K, from structures that the learned potential PET-MAD proposed. Each functional has its own relaxations. Signs are for an axis along the polarisation, as counted from the fluorite structure. This quantity wasn't checked against measurements in HfO2 or ZrO2."], "members": [{"member": "Si", "note": "In every method the polar cell lies 26 to 28% of the way from the pure phase to the tetragonal phase, so its piezoelectric constants can be far from an undistorted one's. The polar phase's ions don't respond linearly to fields of ±1 MV/cm in r²SCAN+rVV10, so its linear values may hold only for much smaller ones.", "PBEsol": -8.71, "LDA": -7.94}, {"member": "Ge", "note": "In every method the polar cell lies 27 to 30% of the way from the pure phase to the tetragonal phase, so its piezoelectric constants can be far from an undistorted one's. Of two searches for the stress-free polar phase, before any neutral vacancy was added, the less distorted cell was kept, which lay 27% of the way to another phase or variant. The other, at 43%, was 5 meV per formula unit lower in r²SCAN+rVV10.", "r²SCAN": -2.0, "PBEsol": -2.58, "HSE06": -2.11}, {"member": "Ce", "note": "In every method the polar cell lies 39 to 43% of the way from the pure phase to the tetragonal phase, so its piezoelectric constants can be far from an undistorted one's.", "r²SCAN": -1.79, "PBEsol": -1.7, "LDA": -1.77, "HSE06": -2.09}, {"member": "Ti", "note": "In every method the polar cell lies 41 to 42% of the way from the pure phase to the tetragonal phase, so its piezoelectric constants can be far from an undistorted one's. The polar phase's ions don't respond linearly to fields of ±1 MV/cm in r²SCAN+rVV10, so its linear values may hold only for much smaller ones.", "r²SCAN": 2.12, "HSE06": 4.75}]}, {"quantity": "the tetragonal phase's mean static permittivity", "methods_and_checks": ["DFT, for one domain at 0 K, from structures that the learned potential PET-MAD proposed. Each functional has its own relaxations. Against measurements, the static permittivity of stress-free cells in r²SCAN+rVV10 had errors of −31 to +145% (8 values) in HfO2 and its alloys and −11 to +27% (6 values) in ZrO2 and its alloys."], "members": [{"member": "Si", "note": "In every method the tetragonal cell has distorted with the cell's own period, and only 41 to 51% of the Hf and Zr that could have eight bonds keep them. That can halve its permittivity.", "r²SCAN+rVV10": 27.5, "r²SCAN": 28.7, "PBEsol": 28.3, "LDA": 26.4, "HSE06": 28.4}, {"member": "Ge", "note": "In every method the tetragonal cell has distorted with the cell's own period, and only 21 to 62% of the Hf and Zr that could have eight bonds keep them. That can halve its permittivity.", "r²SCAN+rVV10": 32.7, "r²SCAN": 35.1, "PBEsol": 34.8, "LDA": 32.4, "HSE06": 30.6}, {"member": "Ce", "note": "In every method the tetragonal cell has distorted with the cell's own period, and only 46 to 51% of the Hf and Zr that could have eight bonds keep them. That can halve its permittivity.", "r²SCAN+rVV10": 34.8, "r²SCAN": 39.7, "PBEsol": 38.3, "LDA": 35.5, "HSE06": 41.0}, {"member": "Ti", "note": "In every method the tetragonal cell has distorted with the cell's own period, and only 41 to 51% of the Hf and Zr that could have eight bonds keep them. That can halve its permittivity.", "r²SCAN+rVV10": 35.4, "r²SCAN": 36.4, "PBEsol": 36.7, "LDA": 33.8, "HSE06": 35.4}], "agreement": {"margin": 0.3, "all methods": {"on_each_member's_sign": {"agree": 4, "disagree": 0}, "on_each_pair's_order": {"agree": 5, "disagree": 1}}, "r²SCAN against r²SCAN+rVV10": {"on_each_member's_sign": {"agree": 4, "disagree": 0}, "on_each_pair's_order": {"agree": 5, "disagree": 1}, "mean_difference": 2.38, "mean_absolute_difference_as_percent_of_the_mean_size": 7.3, "mean_absolute_difference_in_changes_between_members_as_percent_of_their_mean_size": 50.0}, "PBEsol against r²SCAN+rVV10": {"on_each_member's_sign": {"agree": 4, "disagree": 0}, "on_each_pair's_order": {"agree": 5, "disagree": 1}, "mean_difference": 1.92, "mean_absolute_difference_as_percent_of_the_mean_size": 5.9, "mean_absolute_difference_in_changes_between_members_as_percent_of_their_mean_size": 34.5}, "LDA against r²SCAN+rVV10": {"on_each_member's_sign": {"agree": 4, "disagree": 0}, "on_each_pair's_order": {"agree": 5, "disagree": 1}, "mean_difference": -0.575, "mean_absolute_difference_as_percent_of_the_mean_size": 2.8, "mean_absolute_difference_in_changes_between_members_as_percent_of_their_mean_size": 29.8}, "HSE06 against r²SCAN+rVV10": {"on_each_member's_sign": {"agree": 4, "disagree": 0}, "on_each_pair's_order": {"agree": 5, "disagree": 1}, "mean_difference": 1.25, "mean_absolute_difference_as_percent_of_the_mean_size": 7.1, "mean_absolute_difference_in_changes_between_members_as_percent_of_their_mean_size": 100.0}}}, {"quantity": "the monoclinic phase's mean static permittivity", "methods_and_checks": ["DFT, for one domain at 0 K, from structures that the learned potential PET-MAD proposed. Each functional has its own relaxations. Against measurements, the static permittivity of stress-free cells in r²SCAN+rVV10 had errors of −31 to +145% (8 values) in HfO2 and its alloys and −11 to +27% (6 values) in ZrO2 and its alloys."], "members": [{"member": "Si", "r²SCAN+rVV10": 20.5, "r²SCAN": 21.3, "PBEsol": 21.5, "LDA": 20.2, "HSE06": 21.6}, {"member": "Ge", "note": "In HSE06 the monoclinic cell lies 28% of the way from the pure phase to the polar phase, so its permittivity can be far from an undistorted one's.", "r²SCAN+rVV10": 20.3, "PBEsol": 21.3, "LDA": 19.9, "HSE06": 22.7}, {"member": "Ce", "r²SCAN+rVV10": 22.1, "r²SCAN": 22.6, "PBEsol": 22.8, "LDA": 21.4, "HSE06": 21.8}, {"member": "Ti", "r²SCAN+rVV10": 23.1, "r²SCAN": 23.7, "PBEsol": 24.1, "LDA": 22.7, "HSE06": 22.8}], "agreement": {"margin": 0.2, "all methods": {"on_each_member's_sign": {"agree": 4, "disagree": 0}, "on_each_pair's_order": {"agree": 2, "disagree": 2, "too_close_to_tell": 2}}, "PBEsol against r²SCAN+rVV10": {"on_each_member's_sign": {"agree": 4, "disagree": 0}, "on_each_pair's_order": {"agree": 5, "disagree": 0, "too_close_to_tell": 1}, "mean_difference": 0.925, "mean_absolute_difference_as_percent_of_the_mean_size": 4.3, "mean_absolute_difference_in_changes_between_members_as_percent_of_their_mean_size": 9.0}, "LDA against r²SCAN+rVV10": {"on_each_member's_sign": {"agree": 4, "disagree": 0}, "on_each_pair's_order": {"agree": 5, "disagree": 0, "too_close_to_tell": 1}, "mean_difference": -0.45, "mean_absolute_difference_as_percent_of_the_mean_size": 2.1, "mean_absolute_difference_in_changes_between_members_as_percent_of_their_mean_size": 12.0}, "HSE06 against r²SCAN+rVV10": {"on_each_member's_sign": {"agree": 4, "disagree": 0}, "on_each_pair's_order": {"agree": 2, "disagree": 1, "too_close_to_tell": 3}, "mean_difference": 0.725, "mean_absolute_difference_as_percent_of_the_mean_size": 4.8, "mean_absolute_difference_in_changes_between_members_as_percent_of_their_mean_size": 95.0}, "r²SCAN against r²SCAN+rVV10": {"on_each_member's_sign": {"agree": 3, "disagree": 0}, "on_each_pair's_order": {"agree": 3, "disagree": 0}, "mean_difference": 0.633, "mean_absolute_difference_as_percent_of_the_mean_size": 2.9, "mean_absolute_difference_in_changes_between_members_as_percent_of_their_mean_size": 11.5}}}]}